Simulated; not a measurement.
{"material": "ZnO with Cd on 25% of the cation sites, as a (0001) film at +3% biaxial strain", "series": ["ZnO with 12 X on cation sites, in a cell of 48 formula units, as a film at +3% strain: the element X changes", "ZnO with n Cd on cation sites, in a cell of 48 formula units, as a film at +3% strain: the number n changes", "ZnO with 12 Cd on cation sites, in a cell of 48 formula units, as a film: the strain changes"], "method": "Plane-wave PAW DFT in our DFT code, with static nuclei, in a neutral periodic cell of 48 formula units, Zn36Cd12O48. Structures were searched with the learned potential PET-MAD, which also proposed the steps, and relaxed on r²SCAN+rVV10's forces at the k-point (¼, ¼, ¼). Values in r²SCAN, PBEsol and LDA are each relaxed again in that functional, on its own lattice, and HSE06's are single points on the r²SCAN+rVV10 structures. Energies, gaps and charges are taken on four k-points that include Γ, after a search for lower electronic states, which also tries spin in the main method, and in the others if the gap is narrow. A gap is between the last filled and the first empty level there, a defect's included. The smooth cutoff is centred at 570 eV, or 510 eV in HSE06. The film is a bulk cell with no surfaces, whose plane is held at this strain from the same composition's stress-free wurtzite phase (positive is tensile). Its height is free. The cations are in one fixed quasi-random arrangement. Coordinations are Hoppe's effective ones, with their weighted bond lengths. The dopants' and vacancies' sites aren't searched again in the reversed state, so it can differ in energy. Uniform reversal is a climbing elastic band on which the columns of atoms along c are held in step. The atoms are otherwise free. A barrier is its top over the starting state. That top wasn't tested for a second unstable direction, so a lower way may lie beside it. The polarisation is half the charge that a reversal moves along c, by Berry phases. Those phases, and the images' and the reversed state's energies, are at (¼, ¼, ¼). The steepest slope is the field along c at which the band's own path would run downhill throughout. Nothing is relaxed in a field, so it only estimates the intrinsic coercive field. Real films switch by nuclei and moving walls, at lower fields. The free path holds no atoms, and its barrier depends on the cell's size. It was searched with PET-MAD, on which its way between the saddles rests. The other methods have only the saddle that is highest in the main one.", "known_errors": ["The checks against measurements give mean differences, for r²SCAN+rVV10 unless another method is named. Our marks were set beforehand. A value's is in brackets, and changes between compositions or stresses have to be within 50% of their size, with 80% going the right way.", "The polarisation, against the remanent one of AlScN, AlBN, AlYN, AlGdN, GaScN and ZnMgO films: 7% off on 15 values (mark 10%); the changes are 37% off; 6 of 6 go the right way. This met our marks.", "The steepest slope of a uniform reversal's energy against its polarisation, in stress-free cells, against alloy films' coercive fields: 4.0 times as large on 9 values (mark 50%). This missed our marks. In clamped AlScN it's 6 times. Films switch by nuclei and moving walls.", "That slope's relative changes, against those of coercive fields: the changes are 39% off; 12 of 14 go the right way. This met our marks.", "Barriers have no measured values. Other dopants weren't checked, nor the effects of vacancies.", "VASP's r²SCAN+rVV10 differs by 1% on 6 barriers (of 228 meV per formula unit on average).", "In undoped crystals, on 24 barriers (of 409 meV per formula unit on average), the differences from the RPA are 3% for r²SCAN+rVV10, 4% for r²SCAN, 8% for PBEsol, 4% for LDA and 2% for HSE06.", "The free path is searched twice, the second time harder, and the lower sound one is kept. ", "Our DFT code warns that the Berry phases' mesh is coarse, but 2×2×4 k-points changed 7 polarisations by 0.2% at most.", "Another quasi-random arrangement of the dopants changed 12 uniform barriers by 4% on average, and 19 meV per formula unit at most."], "starting_state": {"r²SCAN+rVV10": {"a_A": 3.419, "c_A": 5.089, "c_over_a": 1.489, "mean_u": 0.4032, "least_and_most_buckling_of_a_column_A": [0.27, 0.57], "volume_per_cation_site_A3": 25.76, "by_element": {"Zn": {"coordination": 4.0, "bond_A": 1.992, "bader_charge_e": 1.29}, "Cd": {"coordination": 4.1, "bond_A": 2.202, "bader_charge_e": 1.22}, "O": {"coordination": 3.8, "bond_A": 2.024, "bader_charge_e": -1.27}}, "mean_stress_in_the_plane_GPa": 4.7}, "gap_eV": {"r²SCAN+rVV10": 0.82, "HSE06": 2.04}}, "uniform_reversal": {"by the layered hexagonal structure": {"motion": "Each buckled layer flattens, and buckles the other way.", "barrier_meV_per_formula_unit": {"r²SCAN+rVV10": 97.9, "r²SCAN": 104.2, "PBEsol": 107.2, "LDA": 112.6, "HSE06": 135.7}, "polarisation_uC_per_cm2": {"r²SCAN+rVV10": 64.3, "r²SCAN": 64.7, "PBEsol": 66.1, "LDA": 67.6}, "steepest_slope_as_a_field_there_and_back_MV_per_cm": {"r²SCAN+rVV10": [13.9, 13.7], "r²SCAN": [14.4, 14.2], "PBEsol": [14.6, 14.3], "LDA": [15.6, 15.7]}, "reversed_state's_energy_meV_per_formula_unit": {"r²SCAN+rVV10": 0.7, "r²SCAN": 0.7, "PBEsol": 0.6, "LDA": 0.6}, "r²SCAN+rVV10": {"anions'_mean_travel_against_the_cations_A": 0.984, "effective_charge_of_an_anion_over_that_travel_e": -2.1, "images": {"charge_switched_uC_per_cm2": [0.0, 4.9, 12.1, 22.2, 34.9, 49.3, 64.2, 78.7, 92.9, 105.7, 115.9, 123.3, 128.5], "energy_meV_per_formula_unit": [0.0, 4.6, 18.7, 40.9, 67.3, 89.7, 98.3, 90.1, 68.5, 42.0, 19.8, 5.5, 0.7], "largest_force_left_eV_per_A": 0.03}}, "top": {"r²SCAN+rVV10": {"a_A": 3.419, "c_A": 4.718, "c_over_a": 1.38, "mean_u": 0.4998, "least_and_most_buckling_of_a_column_A": [0.0, 0.01], "volume_per_cation_site_A3": 23.88, "by_element": {"Zn": {"coordination": 3.6, "bond_A": 1.958, "bader_charge_e": 1.3}, "Cd": {"coordination": 4.4, "bond_A": 2.187, "bader_charge_e": 1.23}, "O": {"coordination": 3.6, "bond_A": 1.999, "bader_charge_e": -1.28}}, "mean_stress_in_the_plane_GPa": -7.2}, "gap_eV": {"r²SCAN+rVV10": 0.98, "HSE06": 2.24}}}}, "lowest_free_path_found": {"search": "PET-MAD relaxed 10 paths, towards 1 reversed state. The one that was kept, by its r²SCAN+rVV10 top, began as the route by the layered hexagonal structure, taken by single columns. It has 14 high summits in PET-MAD, of which r²SCAN+rVV10 refined 2.", "barrier_meV_per_formula_unit": {"r²SCAN+rVV10": 43.0, "r²SCAN": 40.7, "PBEsol": 40.2, "LDA": 44.7, "HSE06": 43.8}, "r²SCAN+rVV10": {"barrier_eV_per_cell": 2.06, "barrier_over_the_lowest_uniform_one": 0.44, "columns_at_the_top": {"under a fifth of the way": 13, "on their way": 1, "over four fifths of the way": 10}}, "top": {"r²SCAN+rVV10": {"a_A": 3.419, "c_A": 5.079, "c_over_a": 1.485, "mean_u": 0.4863, "least_and_most_buckling_of_a_column_A": [-0.55, 0.56], "volume_per_cation_site_A3": 25.71, "by_element": {"Zn": {"coordination": 3.9, "bond_A": 1.983, "bader_charge_e": 1.29}, "Cd": {"coordination": 4.1, "bond_A": 2.201, "bader_charge_e": 1.22}, "O": {"coordination": 3.7, "bond_A": 2.015, "bader_charge_e": -1.27}}, "mean_stress_in_the_plane_GPa": 2.6}, "gap_eV": {"r²SCAN+rVV10": 0.84, "HSE06": 2.08}}}, "changes": {"from": "ZnO with Cd on 25% of the cation sites, as a (0001) film at 0% biaxial strain", "the barrier to uniform reversal by the layered hexagonal structure, in meV per formula unit": {"r²SCAN+rVV10": -119.4, "r²SCAN": -122.5, "PBEsol": -118.7, "LDA": -129.3, "HSE06": -149.0, "methods_agree_on_the_sign": "yes"}, "the barrier on the lowest free path found, in meV per formula unit": {"r²SCAN+rVV10": -17.1, "r²SCAN": -13.6, "PBEsol": -12.0, "LDA": -14.9, "HSE06": -7.0, "methods_agree_on_the_sign": "yes"}, "the polarisation that reverses by the layered hexagonal structure, in μC/cm²": {"r²SCAN+rVV10": -14.8, "r²SCAN": -13.9, "PBEsol": -13.5, "LDA": -14.4, "methods_agree_on_the_sign": "yes"}}, "r²SCAN+rVV10_structure_at_the_top_by_the_layered_hexagonal_structure": {"cell_A": [[10.257, 0.0, 0.0], [0.0, 11.844, 0.0], [0.0, 0.0, 9.436]], "fractional_positions": {"Zn": "0.9954 0.0091 0.9773; 0.1530 0.2558 0.9778; 0.0003 0.1645 0.2307; 0.1628 0.4112 0.2292; 0.9943 0.0027 0.4752; 0.1566 0.2496 0.4756; 0.9908 0.1664 0.7221; 0.1529 0.4154 0.7225; 0.9992 0.4971 0.9722; 0.0006 0.6699 0.2289; 0.1624 0.9233 0.2265; 0.9950 0.5033 0.4784; 0.1577 0.7530 0.4762; 0.9917 0.6645 0.7226; 0.1559 0.9193 0.7265; 0.3281 0.1731 0.2286; 0.5012 0.4071 0.2266; 0.5070 0.2456 0.4756; 0.3280 0.4923 0.9749; 0.5048 0.7395 0.9742; 0.5003 0.9242 0.2319; 0.5065 0.7511 0.4770; 0.5084 0.9137 0.7195; 0.8387 0.2542 0.9769; 0.6678 0.1624 0.2303; 0.6743 0.0000 0.4767; 0.8323 0.2492 0.4754; 0.6779 0.1604 0.7223; 0.8376 0.4144 0.7233; 0.6736 0.5035 0.9738; 0.8345 0.7494 0.9735; 0.8381 0.9208 0.2303; 0.6741 0.5015 0.4750; 0.8358 0.7525 0.4774; 0.6766 0.6700 0.7225; 0.8389 0.9161 0.7214", "Cd": "0.1596 0.7489 0.9769; 0.3369 0.0015 0.9766; 0.5042 0.2543 0.9748; 0.3328 0.0005 0.4766; 0.3242 0.1664 0.7261; 0.5088 0.4184 0.7235; 0.3299 0.6608 0.2272; 0.3318 0.4950 0.4770; 0.3306 0.6718 0.7257; 0.6734 0.9936 0.9763; 0.8414 0.4143 0.2263; 0.6709 0.6705 0.2253", "O": "0.9991 0.0038 0.2285; 0.1599 0.2485 0.2273; 0.9962 0.1654 0.4780; 0.1475 0.4109 0.4730; 0.9965 0.0051 0.7239; 0.1457 0.2552 0.7265; 0.9959 0.1697 0.9750; 0.1614 0.4177 0.9788; 0.0162 0.5105 0.2257; 0.1555 0.7611 0.2318; 0.9974 0.6650 0.4788; 0.1499 0.9147 0.4750; 0.9963 0.5022 0.7246; 0.1461 0.7572 0.7209; 0.9831 0.6555 0.9726; 0.1517 0.9262 0.9776; 0.3327 0.0047 0.2285; 0.5016 0.2424 0.2324; 0.3300 0.1852 0.4688; 0.5184 0.4102 0.4728; 0.3327 0.9818 0.7240; 0.5147 0.2367 0.7173; 0.3164 0.1805 0.9855; 0.5032 0.4345 0.9761; 0.3333 0.4789 0.2222; 0.4971 0.7656 0.2351; 0.3312 0.6807 0.4771; 0.5163 0.9143 0.4831; 0.3168 0.4896 0.7300; 0.5167 0.7512 0.7159; 0.3434 0.6570 0.9762; 0.5016 0.8979 0.9678; 0.6690 0.9977 0.2312; 0.8340 0.2355 0.2342; 0.6703 0.1632 0.4723; 0.8346 0.4150 0.4800; 0.6733 0.9979 0.7216; 0.8316 0.2521 0.7180; 0.6836 0.1709 0.9799; 0.8347 0.4157 0.9698; 0.6563 0.4925 0.2200; 0.8487 0.7605 0.2339; 0.6714 0.6648 0.4777; 0.8350 0.9165 0.4770; 0.6871 0.5094 0.7287; 0.8358 0.7546 0.7169; 0.6724 0.6676 0.9703; 0.8530 0.9071 0.9745"}}, "run_times": ["one route's r²SCAN+rVV10 relaxations and elastic bands in our DFT code, with starts and steps from PET-MAD (96 atoms): 670 s on 8 vCPUs (AMD EPYC 9755).", "a search for paths with PET-MAD, and its r²SCAN+rVV10 saddles in our DFT code, 2 runs (96 atoms): 2,389 to 4,910 s each on 16 vCPUs (AMD EPYC 9755, Intel Xeon Platinum 8488C).", "r²SCAN+rVV10 single points in our DFT code, with a search for lower electronic states and Bader charges (96 atoms): 581 s on 8 vCPUs (AMD EPYC 9755).", "the phases, bands and saddle relaxed again in r²SCAN, in our DFT code, with steps from PET-MAD (96 atoms): 609 s on 8 vCPUs (AMD EPYC 9755).", "r²SCAN single points in our DFT code, with a search for lower electronic states (96 atoms): 104 s on 8 vCPUs (AMD EPYC 9755).", "the phases, bands and saddle relaxed again in PBEsol, in our DFT code, with steps from PET-MAD (96 atoms): 471 s on 8 vCPUs (AMD EPYC 9755).", "PBEsol single points in our DFT code, with a search for lower electronic states (96 atoms): 452 s on 8 vCPUs (AMD EPYC 9755).", "the phases, bands and saddle relaxed again in LDA, in our DFT code, with steps from PET-MAD (96 atoms): 614 s on 8 vCPUs (AMD EPYC 9755).", "LDA single points in our DFT code, with a search for lower electronic states (96 atoms): 496 s on 8 vCPUs (AMD EPYC 9755).", "HSE06 single points in our DFT code, with a search for lower electronic states (96 atoms): 69 s on one H100.", "r²SCAN+rVV10 single points in our DFT code, with a search for lower electronic states and Berry phases (96 atoms): 239 s on 8 vCPUs (AMD EPYC 9755).", "r²SCAN single points in our DFT code, with a search for lower electronic states and Berry phases (96 atoms): 252 s on 8 vCPUs (AMD EPYC 9755).", "PBEsol single points in our DFT code, with a search for lower electronic states and Berry phases (96 atoms): 155 s on 8 vCPUs (AMD EPYC 9755).", "LDA single points in our DFT code, with a search for lower electronic states and Berry phases (96 atoms): 185 s on 8 vCPUs (AMD EPYC 9755)."]}